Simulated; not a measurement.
{"formula": "C", "crystal": "diamond", "space_group": "Fd-3m", "property": "how much a point defect lowers the lattice thermal conductivity", "of": {"defect": "Mo on C's site", "site": "8a (0.125, 0.125, 0.125)", "charge": -1, "unpaired_electrons": 1, "guest's_distance_from_that_site_in_r²SCAN_Å": 0.01, "masses_amu": {"Mo": 96.0, "C": 12.0}, "1e20_per_cm3_as_percent_of_the_atoms": 0.056}, "series": ["Defects on C's site in diamond, at a charge of −1, as scatterers of heat", "Mo on C's site in diamond, at each charge, as a scatterer of heat", "Mo on C's site in different crystals, at a charge of −1, as a scatterer of heat"], "method": {"programs": "VASP 6.6.1 for the forces, phono3py 4.13 for three-phonon scattering and the Boltzmann equation, FourPhonon 1.3 for four-phonon scattering, and our own scripts for the sum over the three lowest branches, isotope scattering (by Tamura's formula), relaxations, force constants and T-matrix", "steps": ["The defect's spin and starting structure were taken from a separate search of ours in VASP, among several structures. By that search's energies in r²SCAN, set against HSE06's band edges, this is its stable charge for Fermi levels from 4.11 to 5.3 eV above the valence-band top, in a gap of 5.3 eV.", "It was relaxed in r²SCAN in supercells of 64 and 216 sites, and from r²SCAN's structure in HSE06 and in PBEsol in 64, each at that method's own lattice constants, in a uniform background charge, with its spin held. Since one k-point can distort a defect in the small supercell, r²SCAN relaxed it there with 4 symmetric ones, and the force that one alone then leaves was taken out of the other two methods' relaxations. Its distances and stretching constants are given for the large supercell in r²SCAN, and for the small one in the other two. ", "In each of those, force constants were calculated for the guest and its first neighbours, and for any far-moved or spin-bearing atoms and their neighbours, by moves of ±0.02 Å, with symmetry used for equivalent atoms. In r²SCAN's small supercell that was done for the nearest 17 atoms, out to about the second neighbours, and every method takes the outer ones' part from there. HSE06 and PBEsol take the change from the small supercell to the large one from r²SCAN. Further out, to about 7 Å, the change in the force constants comes from the defect's strain and the pure crystal's third-order constants.", "Each phonon's rate of scattering is the T-matrix's, which holds to all orders for one defect in an endless crystal (after Mingo and others, 2010). It's averaged over the defect's orientations, multiplied by the concentration, and added to the phonon's other rates. A rate that is given for a frequency is a weighted mean over the phonons within about 12% of it, each scaled to it as the fourth power (or within about 20% and as the square, for the pure crystal's). So near a sharp resonance it can be far from the rate at that very frequency. Mass and bonds interfere, so their separate parts don't add up to the whole. A resonance here is a frequency at which one scattering channel's phase shift rises through an odd multiple of π/2, where that channel scatters as strongly as it can. It may be sharp or very broad, and is counted only if the shift goes on by at least 0.1π before it falls back. The shifts are found with the crystal's spectrum smoothed over about 0.2% of its highest frequency, so a resonance that needs a sharper feature of that spectrum, such as a flat band's edge, isn't counted. In 200 tests on coarser grids of frequencies and wavevectors, 96% gave the same result within 3%. In the others the lowest resonance moved by up to 60%, or was found on only one grid.", "The pure crystal was relaxed in each method, at 0 K and with no thermal expansion. HSE06's was relaxed in r²SCAN with the hybrid's change in the forces and stress added, as found in a supercell of 64 atoms.", "Its harmonic force constants come from moving each atom by ±0.02 Å, in r²SCAN in a supercell of 216 atoms. HSE06's and PBEsol's are those, plus the method's own difference from r²SCAN in 64 atoms. Each supercell has one k-point, away from Γ, and a cutoff of 420 eV.", "Its third- and fourth-order constants were fitted to the forces in small, randomly shaken supercells, in r²SCAN and in PBEsol. HSE06 has no fit of its own. It takes r²SCAN's, with the third order multiplied by 1.06, the ratio of the two methods' cubic forces in one shaken supercell.", "The conductivity is the lattice's alone, with three-phonon, four-phonon and natural isotope scattering, and is a mean over directions unless one is named. Relaxation times were summed over a mesh of 29,791 wavevectors, except in the three lowest branches, which our own script summed over 6,000 distinct ones that crowd towards Γ. There the three- and four-phonon rates are interpolated, with the three-phonon ones near Γ calculated on meshes two and four times as fine. For longer waves than were calculated, both are taken to fall as the square of the frequency. What the full solution of the Boltzmann equation adds to the relaxation times' result was taken from a mesh of 9,261 wavevectors, and the tunnelling between branches was added."], "known_error": "This method missed our pass mark against measurements at 300 K. For 11 impurities that give few free carriers, r²SCAN's added thermal resistivity is typically off by a factor of 1.6, either way, where the mark was 1.5. The worst three are off by 2.5 to 3, and the conductivity itself typically by 22%. Of 21 pairs of their samples that differ clearly, 15 are in the right order. A twelfth impurity gave no result. It's much worse for dopants that give free carriers. For five in Si, 3C-SiC and GaN, the measured added resistivity is typically four times r²SCAN's, and can be far more, probably because the carriers' own scattering is left out. So these values aren't those of a crystal with that many free carriers. The change in the force constants is cut off beyond the nearest atoms, in every method alike. Against r²SCAN's own forces for a frozen sound wave, on ten dopants, that put the bonds' part of the scattering off by about 10% in the middle of the acoustic band, and by a typical factor of 1.5 (2.7 at worst) at the lowest frequencies tested, either way. Against published calculations of 12 defects, r²SCAN's added resistivity is within 40% for nine. For three shallow dopants it's about two to four times smaller than theirs, which we haven't explained."}, "results": {"r²SCAN": {"mean_conductivity_at_300_K_without_free_carriers_W_per_m_K": {"pure": 2250, "1e17 per cm³": 2220, "1e18 per cm³": 2050, "1e19 per cm³": 1360, "1e20 per cm³": 446, "1e21 per cm³": 113}, "defects_per_cm3_that_lower_it_by": {"a tenth": 1.2e+18, "half": 1.7e+19}, "with_1e20_defects_per_cm3": {"fall_at_300_K_percent": 80, "added_thermal_resistivity_at_300_K_m_K_per_kW": 1.8, "conductivity_at_300_K_with_part_of_the_scattering_W_per_m_K": {"the change of mass alone": 532, "the change of the bonds alone": 638}, "other_conductivities_W_per_m_K": {"at 200 K": {"pure": 4770, "with_defects": 607}, "at 400 K": {"pure": 1540, "with_defects": 418}, "at 600 K": {"pure": 964, "with_defects": 380}, "with boundaries that limit free paths to 20 nm, at 300 K": {"pure": 77.9, "with_defects": 60.8}, "with boundaries that limit free paths to 100 nm, at 300 K": {"pure": 314, "with_defects": 158}, "with boundaries that limit free paths to 1000 nm, at 300 K": {"pure": 1220, "with_defects": 283}}, "below_which_half_of_the_heat_is_carried_by_relaxation_times_at_300_K": {"frequency_THz": {"pure": 14}, "free_path_nm": {"pure": 500}}, "mean_scattering_rates_of_phonons_at_300_K_per_ns": {"4 THz": {"by_their_mass_alone": 3.3, "by_their_bonds_alone": 0.61, "in_the_pure_crystal": 4.3}, "6 THz": {"by_the_defects": 560, "by_their_mass_alone": 40, "by_their_bonds_alone": 3.4, "in_the_pure_crystal": 8.7}, "8 THz": {"by_the_defects": 68, "by_their_mass_alone": 610, "by_their_bonds_alone": 13, "in_the_pure_crystal": 13}, "12 THz": {"by_the_defects": 71, "by_their_mass_alone": 140, "by_their_bonds_alone": 280, "in_the_pure_crystal": 19}, "16 THz": {"by_the_defects": 170, "by_their_mass_alone": 65, "by_their_bonds_alone": 190, "in_the_pure_crystal": 21}, "24 THz": {"by_the_defects": 120, "by_their_mass_alone": 76, "by_their_bonds_alone": 110, "in_the_pure_crystal": 40}}}, "lowest_resonance": {"frequency_THz": 5.3}, "the_guest's_neighbours": [{"to": "4 C", "distance_Å": 1.86, "stretching_constant_eV_per_Å2": 29.7}], "C's_neighbours_in_the_pure_crystal": [{"to": "4 C", "distance_Å": 1.54, "stretching_constant_eV_per_Å2": 13.8}], "principal_stiffnesses_against_moving_that_atom_alone_eV_per_Å2": {"Mo": [40.3, 40.6, 47.6], "C in the pure crystal": [46.2, 46.2, 46.2]}}, "HSE06": {"mean_conductivity_at_300_K_without_free_carriers_W_per_m_K": {"pure": 2510, "1e17 per cm³": 2480, "1e18 per cm³": 2290, "1e19 per cm³": 1510, "1e20 per cm³": 490, "1e21 per cm³": 122}, "defects_per_cm3_that_lower_it_by": {"a tenth": 1.1e+18, "half": 1.7e+19}, "with_1e20_defects_per_cm3": {"fall_at_300_K_percent": 80, "added_thermal_resistivity_at_300_K_m_K_per_kW": 1.6, "conductivity_at_300_K_with_part_of_the_scattering_W_per_m_K": {"the change of mass alone": 572, "the change of the bonds alone": 702}, "other_conductivities_W_per_m_K": {"at 200 K": {"pure": 5440, "with_defects": 663}, "at 400 K": {"pure": 1700, "with_defects": 458}, "at 600 K": {"pure": 1060, "with_defects": 417}, "with boundaries that limit free paths to 20 nm, at 300 K": {"pure": 79.3, "with_defects": 62.3}, "with boundaries that limit free paths to 100 nm, at 300 K": {"pure": 323, "with_defects": 164}, "with boundaries that limit free paths to 1000 nm, at 300 K": {"pure": 1300, "with_defects": 303}}, "below_which_half_of_the_heat_is_carried_by_relaxation_times_at_300_K": {"frequency_THz": {"pure": 14}, "free_path_nm": {"pure": 580}}, "mean_scattering_rates_of_phonons_at_300_K_per_ns": {"4 THz": {"by_their_mass_alone": 3.1, "by_their_bonds_alone": 0.65, "in_the_pure_crystal": 3.3}, "6 THz": {"by_their_mass_alone": 35, "by_their_bonds_alone": 3.6, "in_the_pure_crystal": 6.9}, "8 THz": {"by_their_mass_alone": 540, "by_their_bonds_alone": 14}, "12 THz": {"by_the_defects": 70, "by_their_mass_alone": 150, "in_the_pure_crystal": 17}, "16 THz": {"by_the_defects": 170, "by_their_mass_alone": 67, "by_their_bonds_alone": 190, "in_the_pure_crystal": 19}, "24 THz": {"by_the_defects": 130, "by_their_mass_alone": 75, "by_their_bonds_alone": 120, "in_the_pure_crystal": 38}}}, "lowest_resonance": {"frequency_THz": 5.3}, "the_guest's_neighbours": [{"to": "4 C", "distance_Å": 1.84, "stretching_constant_eV_per_Å2": 31.3}], "C's_neighbours_in_the_pure_crystal": [{"to": "4 C", "distance_Å": 1.53, "stretching_constant_eV_per_Å2": 15.6}], "principal_stiffnesses_against_moving_that_atom_alone_eV_per_Å2": {"Mo": [41.7, 42.0, 43.2], "C in the pure crystal": [48.9, 48.9, 48.9]}}, "PBEsol": {"no_result": "Relaxed in PBEsol, in the small supercell, its highest filled level reaches the lowest empty one of that spin. Its vibrations would then mix those levels, which force constants don't describe."}}, "structure": {"host": {"cell_in_Å": {"r²SCAN": {"a": 3.561}, "HSE06": {"a": 3.543}, "PBEsol": {"a": 3.555}}, "sites_in_r²SCAN": [["C", "8a", 0.125, 0.125, 0.125]], "origin_choice": 2, "starting_structure": "a measured one from the Crystallography Open Database"}, "the_guest's_place_in_r²SCAN_as_fractions_of_the_cell": [0.123, 0.125, 0.127], "nearby_atoms_in_r²SCAN_in_Å_from_the_guest_with_x_along_a_and_y_in_the_plane_of_a_and_b": [["Mo", 0.0, 0.0, 0.0], ["C", -1.07, 1.08, 1.07], ["C", 1.08, -1.07, 1.06], ["C", 1.07, 1.07, -1.07], ["C", -1.06, -1.07, -1.08], ["C", -1.82, 0.03, 1.82], ["C", -1.81, -0.02, -1.83], ["C", 1.83, -0.02, 1.81], ["C", -0.02, 1.84, 1.82], ["C", -1.82, -1.83, -0.03], ["C", 1.83, 0.02, -1.83], ["C", -1.82, 1.84, 0.02], ["C", 0.03, -1.83, 1.82], ["C", -0.02, -1.84, -1.84], ["C", 1.84, 1.84, -0.03], ["C", 0.03, 1.84, -1.84], ["C", 1.84, -1.84, 0.02]]}, "notes": {"on all the methods": ["These values are for this defect alone, spread at random, with no clusters or precipitates. The higher concentrations may be far more than the crystal can dissolve.", "A charged defect comes with free carriers or with other defects that balance its charge, and their own scattering is left out, as is any heat that carriers conduct. For a shallow dopant, the free carriers can scatter more than the dopant does.", "Scattering by the defect's spin, or by its hopping between equivalent distortions, is left out.", "Spin–orbit coupling is left out.", "In r²SCAN, the added resistivity at 1e20 per cm³ changes by 1.2% without the finest mesh of wavevectors, by relaxation times, and by 6.5% if the second neighbours' own force constants come from the strain alone.", "The pure crystal's own force constants and scattering rates were calculated once beforehand, in 65 core-hours, which the runs below leave out.", "VASP prints its BRMIX warning once in a charged cell's first, rough run, since that starts from neutral atoms' density. That one is harmless."], "on HSE06": ["Force constants that should be equal differ from their mean by up to 1.85 eV/Å², or 3.8% of a host atom's stiffness, so they are rough.", "Left free, it lost some of the symmetry of r²SCAN's structure in the small supercell, but gained only 11 meV by that. The single k-point lacks that symmetry too and is the likely cause, so it was relaxed again with the symmetry held, and that is the structure used."]}, "run_times": ["r²SCAN relaxation in VASP, 2 runs (64 to 216 atoms): 486 to 768 s each on 32 vCPUs (AMD EPYC, Intel Xeon).", "r²SCAN relaxation in VASP (64 atoms): 43 s on 16 vCPUs (AMD EPYC).", "r²SCAN force constants in VASP, 3 runs (64 atoms): 279 to 2,641 s each on 16 vCPUs (AMD EPYC, Intel Xeon).", "the change in the force constants, and the supercell's stability, 5 runs: 1 to 3 s each on 4 vCPUs (AMD EPYC, Intel Xeon).", "r²SCAN force constants in VASP, 2 runs (216 atoms): 914 to 1,342 s each on 32 vCPUs (AMD EPYC, Intel Xeon).", "the T-matrix, and the Boltzmann equation in phono3py, 2 runs: 298 to 393 s each on 16 vCPUs (AMD EPYC, Intel Xeon).", "the scattering's phase shifts, for any resonances, 2 runs: 92 to 95 s each on 16 vCPUs (AMD EPYC, Intel Xeon).", "HSE06 relaxation in VASP, 3 runs (64 atoms): 302 to 1,135 s each on 16 vCPUs (AMD EPYC).", "HSE06 single point, with the orbitals' phases, in VASP (64 atoms): 263 s on 16 vCPUs (Intel Xeon).", "HSE06 force constants in VASP, 2 runs (64 atoms): 7,855 to 8,098 s each on 16 vCPUs (Intel Xeon).", "PBEsol relaxation in VASP, 2 runs (64 atoms): 119 to 277 s each on 16 vCPUs (AMD EPYC, Intel Xeon)."]}